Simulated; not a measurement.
{"series": "Capture at the levels of C_O–C_Si in α-quartz SiO₂", "what_changes": "the charge", "about": "These values are gathered from the members' own records, and the series may have further members that aren't given here. A pair of members is compared in the methods that have both. The methods disagree on it if two put it in opposite orders, each by more than any stated margin, and it's otherwise too close to tell if one is within that margin. Signs are counted likewise. A percentage is null where the mean size is within the margin. Agreement between methods doesn't show that they're right.", "quantities": [{"quantity": "the level above the valence band, in eV", "methods_and_checks": ["DFT, in supercells of 120 to 224 sites, with the screened hybrid HSE06, r²SCAN with 1/ε∞ of exact exchange (DD-r²SCAN), the middle-range hybrid HISS and plain r²SCAN. Each has its own band edges and its own curves, along the line between the two charges' minima. A small v is a vacancy. HSE06's levels passed their lab check, missing 55 measured ones, mostly in Si, Ge and GaN, by 0.13 eV on average (10% of the gap), while HISS's and r²SCAN's failed it. HSE06's differences within a host missed by 0.14 eV, nearly their own mean size, its only three in oxides were about 0.4 eV too shallow, and no gate oxide or silicon nitride was checked."], "members": [{"member": "(+2/+1)", "note": "Its own record has further notes. In C_O–C_Si(+2), C has left its site.", "HSE06": 1.81, "DD-r²SCAN": 3.27, "HISS": 2.37, "r²SCAN": 0.92}, {"member": "(+1/0)", "note": "Its own record has further notes.", "HSE06": 3.39, "DD-r²SCAN": 5.11, "HISS": 4.06, "r²SCAN": 2.62}], "agreement": {"margin": 0.03, "all methods": {"on_each_member's_sign": {"disagree": 0}, "on_each_pair's_order": {"disagree": 0}}, "DD-r²SCAN against HSE06": {"on_each_member's_sign": {"disagree": 0}, "on_each_pair's_order": {"disagree": 0}, "mean_difference": 1.59, "mean_absolute_difference_as_percent_of_the_mean_size": 61.2, "mean_absolute_difference_in_changes_between_members_as_percent_of_their_mean_size": 16.5}, "HISS against HSE06": {"on_each_member's_sign": {"disagree": 0}, "on_each_pair's_order": {"disagree": 0}, "mean_difference": 0.615, "mean_absolute_difference_as_percent_of_the_mean_size": 23.7, "mean_absolute_difference_in_changes_between_members_as_percent_of_their_mean_size": 7.0}, "r²SCAN against HSE06": {"on_each_member's_sign": {"disagree": 0}, "on_each_pair's_order": {"disagree": 0}, "mean_difference": -0.83, "mean_absolute_difference_as_percent_of_the_mean_size": 31.9, "mean_absolute_difference_in_changes_between_members_as_percent_of_their_mean_size": 7.6}}}, {"quantity": "the mean of the two charges' relaxation energies, in eV", "methods_and_checks": ["DFT, in supercells of 120 to 224 sites, with the screened hybrid HSE06, r²SCAN with 1/ε∞ of exact exchange (DD-r²SCAN), the middle-range hybrid HISS and plain r²SCAN. Each has its own band edges and its own curves, along the line between the two charges' minima. A small v is a vacancy. These missed their lab check: 20 in HSE06, mostly in GaN, were too large by 0.17 eV on average (53% of their mean), as an offset and not a factor, though changes within a host were good to 28%."], "members": [{"member": "(+2/+1)", "note": "Its own record has further notes. In C_O–C_Si(+2), C has left its site.", "HSE06": 1.57, "DD-r²SCAN": 1.68, "HISS": 1.65, "r²SCAN": 1.45}, {"member": "(+1/0)", "note": "Its own record has further notes.", "HSE06": 1.57, "DD-r²SCAN": 1.75, "HISS": 1.71, "r²SCAN": 1.5}], "agreement": {"margin": 0.03, "all methods": {"on_each_member's_sign": {"disagree": 0}, "on_each_pair's_order": {"agree": 0, "disagree": 0}}, "DD-r²SCAN against HSE06": {"on_each_member's_sign": {"disagree": 0}, "on_each_pair's_order": {"agree": 0, "disagree": 0}, "mean_difference": 0.145, "mean_absolute_difference_as_percent_of_the_mean_size": 9.2, "mean_absolute_difference_in_changes_between_members_as_percent_of_their_mean_size": null}, "HISS against HSE06": {"on_each_member's_sign": {"disagree": 0}, "on_each_pair's_order": {"agree": 0, "disagree": 0}, "mean_difference": 0.11, "mean_absolute_difference_as_percent_of_the_mean_size": 7.0, "mean_absolute_difference_in_changes_between_members_as_percent_of_their_mean_size": null}, "r²SCAN against HSE06": {"on_each_member's_sign": {"disagree": 0}, "on_each_pair's_order": {"agree": 0, "disagree": 0}, "mean_difference": -0.095, "mean_absolute_difference_as_percent_of_the_mean_size": 6.1, "mean_absolute_difference_in_changes_between_members_as_percent_of_their_mean_size": null}}}, {"quantity": "the classical barrier to capturing a hole, in eV, where the level is in the gap and the curves give one under 2.5", "methods_and_checks": ["DFT, in supercells of 120 to 224 sites, with the screened hybrid HSE06, r²SCAN with 1/ε∞ of exact exchange (DD-r²SCAN), the middle-range hybrid HISS and plain r²SCAN. Each has its own band edges and its own curves, along the line between the two charges' minima. A small v is a vacancy. These missed their lab check: half of 16 in HSE06 were 0.12 to 2.3 eV where the measured activation energy is under 0.09, so a high one doesn't show that the real capture is slow."], "members": [{"member": "(+2/+1)", "note": "Its own record has further notes. In C_O–C_Si(+2), C has left its site.", "HSE06": 0.01, "r²SCAN": 0.05}, {"member": "(+1/0)", "note": "Its own record has further notes. r²SCAN's rests on an extended curve."}]}]}